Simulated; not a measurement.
{"formula": "Y2C", "space_group": "R-3m", "property": "a calculation that gave no result", "of": {"calculation": "the Raman spectrum"}, "method": {"name": "the Raman spectrum, for the crystal as relaxed in r²SCAN+rVV10", "program": "dft"}, "caution": "The crystal's structure or ground state is in some doubt; see the notes after the results.", "structure": {"cell": {"a": 3.609, "c": 18.311}, "sites": [["Y", "6c", 0, 0, 0.2601], ["C", "3a", 0, 0, 0]], "relaxed_in": "r²SCAN+rVV10", "starting_structure": "a measured one from the Crystallography Open Database"}, "ground_state": {"method": "r²SCAN+rVV10", "program": "dft", "energy_above_hull_meV_per_atom": 0, "magnetic_order": "ferromagnetic"}, "notes_on_the_results": {"notes": ["The electrons settled in another state.", "The remaining notes are on the crystal's structure and ground state.", "Learned potentials relaxed some other structures of this formula and put them higher, and DFT didn't calculate them, so one may still be lower.", "DFT often gives a metal weak moments that the real one lacks, so this one's may not be real."]}, "run_times": {"this_calculation": ["r²SCAN+rVV10 finite-difference Γ-point phonons with their ground state (3 atoms, 2,916 k-points): 25 s on 16 vCPUs (AMD EPYC)."]}}